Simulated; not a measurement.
{"formula": "Ca3Ni8Cu", "space_group": "R-3m", "property": "magnetic moments under pressure", "method": {"name": "r²SCAN, from cells of slightly less and more volume with the shape and atoms relaxed, at 0 K", "program": "dft", "known_error": "In our tests of r²SCAN on three strongly magnetic metals, the net moment's fall with pressure was within 12% of the measured one in two of them, but three times too small in YFe₂, and in 29 crystals whose d ln m/d ln V was 1 or more, another meta-GGA found no magnetic order in half, and typically differed by a factor of two in the rest."}, "notes": ["The remaining notes are on the crystal's structure and ground state.", "r²SCAN can give a metal moments that are too large, or that the real one lacks, and can choose the wrong order."], "caution": "The crystal's structure or ground state is in some doubt; see the notes after the results.", "values": {"log_moment_slope_with_log_volume": 1.56, "hydrostatic_bulk_modulus_GPa": 111}, "structure": {"cell": {"a": 4.971, "c": 24.142}, "sites": [["Ca", "3a", 0, 0, 0], ["Ca", "6c", 0, 0, 0.1386], ["Ni", "6c", 0, 0, 0.3323], ["Ni", "18h", 0.1672, 0.8328, 0.2537], ["Cu", "3b", 0, 0, 0.5]], "relaxed_in": "r²SCAN", "starting_structure": "a calculated one from the Open Quantum Materials Database"}, "ground_state": {"method": "r²SCAN", "program": "dft", "energy_above_hull_meV_per_atom": 3, "magnetic_order": "ferromagnetic", "kind_of_order_is_decided_in_this_method": false}, "notes_on_the_results": {"notes": ["With 2% less and more volume (steps of 0.02 in ln V), and the shape and atoms relaxed, in the same magnetic order, the pressure changes by +2.32 and −2.11 GPa, which is a bulk modulus of 111 GPa. Each 1% of volume changes a by 0.33% and c by 0.34%.", "The integral of the spin density's size, which is 0.37 μB per atom, changes by −3.06% when squeezed and by +3.17% when stretched, so d ln m/d ln V is 1.56. The net moment changes by −0.077 and +0.082 μB per formula unit.", "The remaining notes are on the crystal's structure and ground state.", "The magnetic order is undecided, since the lowest states are too close to rank with confidence."]}, "run_times": {"this_property": ["r²SCAN relaxation in a fixed cell, 5 runs (12 atoms, 500 k-points, spin-polarised): from 23 s (2 steps) to 49 s (3 steps) on 16 vCPUs, summing to 3.2 min."]}}